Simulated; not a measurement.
{"formula": "GeTe", "space_group": "R3m", "property": "a dopant's or impurity's charge states, levels and formation energy", "of": {"defect": "Cr on Ge's site"}, "series": ["Guests on Ge's site in GeTe (R3m)", "Cr on Ge's site in different crystals"], "results": {"r²SCAN+rVV10": {"method": {"name": "r²SCAN+rVV10 supercell at one k-point, searched from several starting structures in PBEsol, corrected for its size, and set against HSE06's band edges, with the energies of the states that are stable or nearly so from a larger supercell of 100 atoms at four k-points", "program": "VASP 6.6.1 for the supercells and the alignment of the band edges, and our DFT code for the host's permittivities, gap in HSE06 and competing phases, with our own scripts for the search, the relaxations and the size correction", "known_error": "As it's run here, against 45 measured levels of 3d metals on a site (19 in Si or Ge), this method was 0.21 eV off on average, or 17% of the gap (101% at worst), and mostly too high, where guessing mid-gap is 24% off. Any that it didn't find in the gap (8) count as at its edge. That missed our pass mark, since it often mistook the change from one guest to another. As it's run here, 30 levels of 3d metals were 0.19 eV from measured ones on average, or 22% of their mean depth, and mostly too high. Any that it didn't find in the gap (1) count as at its edge. For impurities of all sorts it missed our pass mark in Ge, since it lacked over a fifth of the levels and it often mistook the change from one guest to another: 29 levels were 24% of the gap off on average, and mostly too high. The tests of the method as it's run here weren't blind: the calculation, and our rules for which values count, were refined after results on those cases had been seen, though nothing was fitted to them. With earlier builds and no larger supercell, a blind test passed our mark on 28 levels of Ti to Cu, nearly all in tetrahedral semiconductors, whose depths were 0.18 eV from measured ones on average (21% of the mean depth), though both in gaps of over 3.5 eV were 0.8 eV too high. Formation energies were checked only for 8 interstitial 3d metals in Si, and were 0.43 eV (16%) from measured ones on average, and mostly too low.", "formation_energies": "They are VASP's, all raised by 0.02 eV, which is our DFT code's difference from it on single points at a charge of 0, each with its own elements. That is because VASP's PAW files here are lighter."}, "values": {"host_band_gap_in_HSE06_eV": 0.72, "stable_charges": [1, 0, -1], "transition_levels": [{"charges": "+1/0", "above_valence_band_eV": 0.15, "below_conduction_band_eV": 0.57}, {"charges": "0/-1", "above_valence_band_eV": 0.4, "below_conduction_band_eV": 0.32}], "formation_energy_with_fermi_level_at_valence_band_top_eV": {"+1": 1.05, "0": 1.2, "-1": 1.6}, "formation_energy_with_fermi_level_in_mid_gap_eV": 1.2, "growth_for_these_energies": {"favours_the_defect": "most", "chemical_potentials_from_elements_at_0_K_eV": {"Cr": -1.27, "Ge": 0.0}, "in_equilibrium_with": ["elemental Ge", "solid CrGeTe₃ from the Materials Project"]}, "unpaired_electrons": {"+1": 3, "0": 4, "-1": 5}, "capture_of_a_carrier": {"check_of_the_relaxation_energy": {"method": "r²SCAN+rVV10 in VASP, on its own structures, corrected for each cell's size", "in_the_first_supercell_at_one_k_point_eV": 0.06, "in_100_atoms_with_four_k_points_eV": 0.08, "note": "With those four the defect's level is a partly filled band, which can hide a real Jahn–Teller distortion, so that cell's value may itself be too low."}, "charge_before": -1, "captures": "hole", "zero_phonon_line_eV": 0.4, "relaxation_energy_eV": 0.06, "mean_phonon_energy_meV": null, "huang_rhys_factor": null, "classical_barrier_to_nonradiative_capture_eV": null, "emission_peak_if_radiative_eV": 0.34, "emission_width_at_300_K_eV": 0.14}}, "bader_charges": {"method": "Bader's partition of r²SCAN+rVV10's density in our DFT code, on VASP's structures and spins, in units of e. They are usually much smaller than formal charges.", "by_the_cell's_charge": {"+1": {"guest": 1.02, "atom_that_it_replaces": 0.39, "nearest_neighbours": [{"element": "Te", "count": 6, "mean_charge": -0.46, "in_the_perfect_crystal": -0.39}]}, "0": {"guest": 0.93, "atom_that_it_replaces": 0.39, "nearest_neighbours": [{"element": "Te", "count": 6, "mean_charge": -0.49, "in_the_perfect_crystal": -0.39}]}, "−1": {"guest": 0.8, "atom_that_it_replaces": 0.39, "nearest_neighbours": [{"element": "Te", "count": 6, "mean_charge": -0.5, "in_the_perfect_crystal": -0.39}]}}}, "second_code": {"method": "Our DFT code repeated the stable states in r²SCAN+rVV10 as single points on VASP's structures and spins, with its own PAW files and its own energies of the elements. It then searched each for a lower electronic state, with the spin free and the atoms held. The structures, the band edges, any change in a larger supercell and any hydrogen-like estimate are taken from the first calculation, so those aren't checked.", "levels_above_valence_band": {"(+1/0)": {"VASP_eV": 0.15, "dft_eV": 0.16, "difference_as_percent_of_the_gap": 2.1}, "(0/−1)": {"VASP_eV": 0.4, "dft_eV": 0.42, "difference_as_percent_of_the_gap": 2.8}}, "formation_energy_from_the_elements_in_mid_gap": {"VASP_eV": -0.09, "dft_eV": -0.07}, "search_by_charge": {"+1": "It found no state more than 0.05 eV lower.", "0": "It found no state more than 0.05 eV lower.", "−1": "It found no state more than 0.05 eV lower."}}}, "HSE06": {"method": {"name": "HSE06 supercell at one k-point, with the atoms relaxed from where r²SCAN+rVV10 left them after a search in PBEsol, and corrected for its size, with r²SCAN+rVV10's changes of energy in a larger supercell of 100 atoms at four k-points", "program": "Our DFT code, after the semilocal runs in VASP 6.6.1, with our own scripts for the search, the relaxations and the size correction", "known_error": "As it's run here, against 45 measured levels of 3d metals on a site (19 in Si or Ge), this method was 0.18 eV off on average, or 16% of the gap (101% at worst), where guessing mid-gap is 24% off. Any that it didn't find in the gap (7) count as at its edge. That missed our pass mark, since it often mistook the change from one guest to another. As it's run here, 30 levels of 3d metals were 0.18 eV from measured ones on average, or 21% of their mean depth. Any that it didn't find in the gap (5) count as at its edge. For impurities of all sorts it missed our pass mark in Ge, since it lacked over a fifth of the levels and it often mistook the change from one guest to another: 30 levels were 24% of the gap off on average, and mostly too high. The tests of the method as it's run here weren't blind: the calculation, and our rules for which values count, were refined after results on those cases had been seen, though nothing was fitted to them."}, "values": {"host_band_gap_eV": 0.72, "stable_charges": [0, -1], "transition_levels": [{"charges": "0/-1", "above_valence_band_eV": 0.44, "below_conduction_band_eV": 0.28}]}}, "DD-RSH-CAM": {"method": {"name": "DD-RSH-CAM supercell at one k-point, with the atoms relaxed from where r²SCAN+rVV10 left them after a search in PBEsol, and also from where the other hybrid did, and corrected for its size, with r²SCAN+rVV10's changes of energy in a larger supercell of 100 atoms at four k-points", "program": "Our DFT code, after the semilocal runs in VASP 6.6.1, with our own scripts for the search, the relaxations and the size correction", "known_error": "As it's run here, against 42 measured levels of 3d metals on a site (19 in Si or Ge), this method was 0.23 eV off on average, or 19% of the gap (89% at worst), where guessing mid-gap is 24% off. Any that it didn't find in the gap (7) count as at its edge. That missed our pass mark, since it often mistook the change from one guest to another. It gave no value for 3 more. As it's run here, 27 levels of 3d metals were 0.44 eV from measured ones on average, or 51% of their mean depth. We count that as a miss. Any that it didn't find in the gap (7) count as at its edge. It gave no value for 3 more, which may be the harder ones. For impurities of all sorts it missed our pass mark in Ge, since it lacked over a fifth of the levels and it often mistook the change from one guest to another: 30 levels were 23% of the gap off on average, and mostly too high. The tests of the method as it's run here weren't blind: the calculation, and our rules for which values count, were refined after results on those cases had been seen, though nothing was fitted to them."}, "values": {"host_band_gap_eV": 0.54, "stable_charges": [0, -1], "transition_levels": [{"charges": "0/-1", "above_valence_band_eV": 0.45, "below_conduction_band_eV": 0.08}]}}}, "formation_energy_from_the_elements_in_mid_gap": {"about": "The guest comes from its element at 0 K, and any atom that it replaces returns to its own, so no compound limits their chemical potentials. The Fermi level is in the middle of HSE06's gap, and each method has its own lowest charge there. The elements have r²SCAN's structures and magnetic orders in each method, but for weak moments and moves worth under 0.05 eV, and any change that r²SCAN found in a larger supercell is added in each. Unless it's noted otherwise, the r²SCAN and rev-vdW-DF2 values are VASP's, shifted by our DFT code's difference from it on single points in r²SCAN. The HSE06 value comes from the same code and supercells as its levels, with no dispersion forces. The rev-vdW-DF2 value comes from single points in VASP on r²SCAN's structures and spins, at each charge within 0.5 eV of the lowest in r²SCAN. HSE06's and rev-vdW-DF2's formation energies haven't been checked against measurements. HSE06's value rests on elemental Cr, and a hybrid is poorly suited to a magnetic metal.", "r²SCAN+rVV10": {"program": "VASP, shifted towards our DFT code", "charge": 0, "energy_eV": -0.07}, "HSE06": {"program": "our DFT code", "charge": 0, "energy_eV": -0.5, "by_charge_with_fermi_level_at_valence_band_top_eV": {"0": -0.5, "−1": -0.06}}, "rev-vdW-DF2": {"program": "VASP, shifted towards our DFT code", "charge": 0, "energy_eV": 0.76}, "agreement": {"on_the_sign": "they disagree", "spread_eV": 1.26, "spread_as_percent_of_the_mean_size": 284}}, "explaining_quantities": {"about": "These are for the first supercell, and the charges that came out stable, except those whose energy is only an estimate. Each functional relaxes from the last one's structure, and stops once it's predicted to gain under 8 meV more (16 in r²SCAN, after its first step), so distances may be a few hundredths of an Å off its own minimum, or still the last one's. One k-point can split bonds that should be equal, by as much as 6% for a soft centre in a narrow gap, and so a splitting of that size doesn't show a real distortion. A guest's move off its site may be false too. Orbitals are Kohn–Sham ones at the supercell's one k-point, which misses the band edges, and count from that functional's own valence-band top with no correction for the cell's charge, so they aren't transition levels. The nearest atoms needn't all be bonded.", "host_band_edges_on_r²SCAN+rVV10's_structure_with_the_mean_potentials_aligned": {"r²SCAN+rVV10": {"valence_band_top_eV": 0.0, "conduction_band_bottom_eV": 0.52}, "HSE06": {"valence_band_top_eV": -0.11, "conduction_band_bottom_eV": 0.61}}, "host_static_permittivity_in_r²SCAN_principal_values": [39.2, 105.8, 105.8], "r²SCAN+rVV10": {"moments_and_shares": "within VASP's atomic spheres", "nearest_atoms_of_the_replaced_atom_Å": {"Te": [2.8, 2.86, 2.86, 3.17, 3.18, 3.23]}, "by_charge": {"+1": {"nearest_atoms_Å": {"Te": [2.81, 2.81, 2.83, 2.92, 2.92, 2.96]}, "guest_off_its_site_Å": 0.31, "largest_move_of_a_host_atom_Å": 0.23, "the_cell's_moment_μB": 3, "moment_on_the_guest_μB": 3.15, "highest_filled_orbital": {"eV": -0.46, "percent_on_the_guest": 6}, "lowest_empty_orbital": {"eV": 0.01, "percent_on_the_guest": 49}}, "0": {"nearest_atoms_Å": {"Te": [2.82, 2.89, 2.89, 2.94, 3.03, 3.03]}, "guest_off_its_site_Å": 0.22, "largest_move_of_a_host_atom_Å": 0.15, "the_cell's_moment_μB": 4, "moment_on_the_guest_μB": 3.48, "highest_filled_orbital": {"eV": -0.15, "percent_on_the_guest": 53}, "lowest_empty_orbital": {"eV": 0.24, "percent_on_the_guest": 51}}, "-1": {"nearest_atoms_Å": {"Te": [2.87, 2.88, 2.88, 3.0, 3.06, 3.07]}, "guest_off_its_site_Å": 0.15, "largest_move_of_a_host_atom_Å": 0.08, "the_cell's_moment_μB": 5, "moment_on_the_guest_μB": 3.72, "highest_filled_orbital": {"eV": 0.29, "percent_on_the_guest": 55}, "lowest_empty_orbital": {"eV": 0.8, "percent_on_the_guest": 5}}}}, "HSE06": {"moments_and_shares": "Hirshfeld's and Voronoi's, in our DFT code", "nearest_atoms_of_the_replaced_atom_Å": {"Te": [2.8, 2.86, 2.86, 3.18, 3.18, 3.23]}, "by_charge": {"0": {"nearest_atoms_Å": {"Te": [2.8, 2.9, 2.91, 2.92, 3.05, 3.06]}, "guest_off_its_site_Å": 0.21, "largest_move_of_a_host_atom_Å": 0.16, "the_cell's_moment_μB": 4, "moment_on_the_guest_μB": 3.88, "highest_filled_orbital": {"eV": -0.52, "percent_on_the_guest": 10}, "lowest_empty_orbital": {"eV": 0.68, "percent_on_the_guest": 38}}, "-1": {"nearest_atoms_Å": {"Te": [2.88, 2.9, 2.9, 3.03, 3.09, 3.1]}, "guest_off_its_site_Å": 0.14, "largest_move_of_a_host_atom_Å": 0.09, "the_cell's_moment_μB": 5, "moment_on_the_guest_μB": 4.33, "highest_filled_orbital": {"eV": 0.12, "percent_on_the_guest": 38}, "lowest_empty_orbital": {"eV": 1.09, "percent_on_the_guest": 6}}}}, "DD-RSH-CAM": {"moments_and_shares": "Hirshfeld's and Voronoi's, in our DFT code", "nearest_atoms_of_the_replaced_atom_Å": {"Te": [2.81, 2.87, 2.87, 3.17, 3.17, 3.22]}, "by_charge": {"0": {"nearest_atoms_Å": {"Te": [2.84, 2.93, 2.93, 2.94, 3.06, 3.07]}, "guest_off_its_site_Å": 0.21, "largest_move_of_a_host_atom_Å": 0.14, "the_cell's_moment_μB": 4, "moment_on_the_guest_μB": 3.91, "highest_filled_orbital": {"eV": -0.51, "percent_on_the_guest": 2}, "lowest_empty_orbital": {"eV": 0.73, "percent_on_the_guest": 26}}, "-1": {"nearest_atoms_Å": {"Te": [2.91, 2.93, 2.93, 3.03, 3.09, 3.1]}, "guest_off_its_site_Å": 0.15, "largest_move_of_a_host_atom_Å": 0.06, "the_cell's_moment_μB": 5, "moment_on_the_guest_μB": 4.42, "highest_filled_orbital": {"eV": -0.03, "percent_on_the_guest": 31}, "lowest_empty_orbital": {"eV": 0.88, "percent_on_the_guest": 5}}}}}, "structure": {"host": {"relaxed_in": "r²SCAN+rVV10", "relaxed_by": "our DFT code", "cell": {"a": 4.171, "c": 10.808}, "sites": [["Ge", "3a", 0, 0, 0], ["Te", "3a", 0, 0, 0.4678]], "starting_structure": "a calculated one from the Materials Project"}, "defect_in_r²SCAN+rVV10": {"supercell_vectors_Å": [[0.0, 0.0, -10.808], [10.428, 6.021, -3.603], [0.0, -12.042, -3.603]], "the_16_nearest_atoms_from_the_guest_by_charge_Å": {"+1": [["Te", 0.04, 2.29, 1.62], ["Te", 2.0, -1.11, 1.62], ["Te", -1.96, -1.13, 1.69], ["Te", 0.01, -2.34, -1.75], ["Te", -2.02, 1.18, -1.74], ["Te", 2.04, 1.18, -1.79], ["Ge", 2.05, -1.22, -3.3], ["Ge", -0.03, 2.39, -3.3], ["Ge", -2.11, -1.22, -3.32], ["Ge", 2.08, 3.6, 0.26], ["Ge", 4.16, 0.0, 0.26], ["Ge", -2.11, 3.58, 0.28], ["Ge", 2.05, -3.62, 0.28], ["Ge", -4.18, 0.0, 0.28], ["Ge", -2.09, -3.62, 0.28], ["Ge", -0.04, -2.4, 3.91]], "0": [["Te", -2.0, -1.16, 1.62], ["Te", 2.06, -1.19, 1.63], ["Te", 0.0, 2.38, 1.64], ["Te", 1.98, 1.14, -1.84], ["Te", -2.08, 1.17, -1.86], ["Te", -0.02, -2.39, -1.86], ["Ge", 2.02, 3.6, 0.2], ["Ge", 4.13, -0.06, 0.2], ["Ge", -0.06, 2.37, -3.4], ["Ge", 2.02, -1.24, -3.4], ["Ge", -2.13, 3.58, 0.21], ["Ge", 2.04, -3.64, 0.21], ["Ge", -2.13, -1.23, -3.42], ["Ge", -4.21, -0.02, 0.2], ["Ge", -2.12, -3.64, 0.2], ["Ge", 2.02, 1.16, 3.81]], "-1": [["Te", -2.08, -1.2, 1.57], ["Te", 2.07, -1.21, 1.6], ["Te", -0.02, 2.39, 1.6], ["Te", 1.98, 1.15, -1.94], ["Te", -0.03, -2.38, -1.93], ["Te", -2.08, 1.18, -1.92], ["Ge", 1.99, 3.6, 0.14], ["Ge", 4.11, -0.07, 0.14], ["Ge", 2.03, -3.64, 0.15], ["Ge", -2.14, 3.58, 0.15], ["Ge", 2.01, -1.24, -3.49], ["Ge", -0.07, 2.37, -3.49], ["Ge", -2.18, -3.65, 0.15], ["Ge", -4.25, -0.06, 0.16], ["Ge", -2.14, -1.23, -3.48], ["Ge", 2.01, 1.16, 3.72]]}}}, "notes": {"on all the methods": ["Charges from +4 to −2 were calculated, in a supercell of 50 atoms whose images lie 10.8 Å apart. There, at one mean-value k-point, away from Γ, VASP relaxed 60 defect structures with PBEsol, and then, with r²SCAN+rVV10, the best at each charge that the defect held. A relaxation stops, often at its first step in the second functional, once it is predicted to gain under 4 meV more in the first or 8 meV in the second (16 after its first step), and that gain is counted. One that runs out of steps may have up to 50 meV left. The size correction (after Kumagai and Oba) uses a static permittivity of 39 to 106 by axis. Of the structures in PBEsol, 12 began from random distortions, at charges of +1, 0 and −1. Where PBEsol left other forms near the best there, the lowest few were relaxed in r²SCAN+rVV10 too. That stage found no clearly lower state that is counted.", "Only the nearest neighbours are listed, so longer bonds may be left out.", "Every value leaves out spin–orbit coupling, which in r²SCAN+rVV10 narrows the host's gap by 0.10 eV (20%).", "The host was relaxed with its symmetry kept. On a coarser k-mesh that both codes took, VASP's gap with the supercell's PAW files differs from our DFT code's in HSE06 by −0.020 eV (−2.7%), and in DD-RSH-CAM by +0.030 eV (+5.5%).", "DD-RSH-CAM's share of exact exchange comes from the electronic permittivity in r²SCAN, and wasn't made self-consistent. Fitted to the screening in the random-phase approximation on r²SCAN's bands, its inverse range is 1.21 Å⁻¹.", "The search can still miss a lower structure. In 91 settled defects of a random sample, twelve further random starting structures at each charge that they held lowered the least energy at some Fermi level by over 0.1 eV in 11, in r²SCAN's first supercell. The median of those falls was 0.4 eV (17% of the gap), and the largest 1.9 eV. Counting unstable charges too, 27 of 424 states fell by over 0.1 eV. This record's values include no such further random structures.", "To scale any error here, 0.1 eV is 14% of this crystal's gap in HSE06. The tests and other runs of ours that the methods' notes cite mostly used earlier builds of the programs."], "on r²SCAN+rVV10": ["Aligned by the mean electrostatic potential, HSE06's valence-band top lies 0.11 eV below r²SCAN+rVV10's, and its conduction-band bottom 0.09 eV above r²SCAN+rVV10's, whose gap is 0.52 eV with the supercell's settings. Unless it is said below, a deep level stays put while those edges move, so its depth changes by that edge's shift.", "With r²SCAN+rVV10, VASP also relaxed the states that are stable or nearly so in a larger supercell, of 100 atoms whose images lie 14.0 Å apart, and corrected them likewise. That changed their energies by −0.20 eV at +1, −0.05 eV at 0 and −0.02 eV at −1. In that cell they and the perfect crystal were last relaxed with four k-points in place of one, which by itself changed their energies by up to 0.08 eV. One k-point had distorted the perfect crystal there, by 0.06 Å (root mean square), which the four undid. The first supercell keeps such a distortion, of 0.04 Å in r²SCAN+rVV10, so its structures are less sure. The results include those changes, while the structures and the relaxation that follows a capture are the first cell's. Any other charge takes the change of the nearest one that was repeated. Counting from the valence-band top, the first cell alone gave (0/−1) at 0.38 eV. A still larger cell might move (+1/0) by up to as much again, either way.", "At a charge of +1, with three unpaired electrons and 85% of the atoms' spin on one Cr, it has 6 Te at 2.81 to 2.96 Å, where Ge had 6 Te at 2.81 to 3.23 Å, and lies 0.3 Å off the site. At a charge of 0, with four unpaired electrons and 87% of the atoms' spin on one Cr, it has 6 Te at 2.82 to 3.03 Å, where Ge had 6 Te at 2.81 to 3.23 Å. At a charge of −1, with five unpaired electrons and 85% of the atoms' spin on one Cr, it has 6 Te at 2.87 to 3.07 Å, where Ge had 6 Te at 2.81 to 3.23 Å.", "At a charge of −1 the defect can capture a hole from the valence-band top, which frees 0.40 eV. The atoms then move, by 2.1 amu^½ Å in mass-weighted distance, and give 0.06 eV to phonons, so the emission peaks at 0.34 eV. They relax too little within the cell for the phonons' energy to be told from noise, but by a classical estimate the band is 0.14 eV wide at half its height at 300 K. As it came, that energy is 12 meV, for a Huang–Rhys factor of 5.3, which is only for information. The two states' parabolas cross 0.45 eV up, which is the classical barrier to capture without light. Any error in HSE06's gap passes into these energies. This isn't the light of a transition within Cr's own d or f shells, which wasn't calculated. With so little relaxation the barrier can't be told from noise either. In our tests of an earlier version of this method in GaN, emission peaks were 0.15 to 0.9 eV too low, or 4 to 26% of its gap.", "Where Cr has a partly filled d or f shell, its levels are less sure, since r²SCAN misplaces such a shell.", "No formation energy is given at a charge of +4, +2 or −2, where the spin that lay lowest in PBEsol had some of its charge in a band, so that the one that was kept may be an excited state.", "The chemical potentials rest on energies at 0 K in r²SCAN+rVV10, by our DFT code, of the elements, the host and any competing phases, each relaxed within its symmetry and searched for lower magnetic states in small cells. Those phases were picked from lists of known and predicted crystals by earlier calculations and learned potentials' estimates, so one may have been missed. Unmeasured cells that seem to be only the host with a little of the guest weren't counted."], "on HSE06": ["Our DFT code then relaxed the perfect cell and nine of the defect's structures in HSE06, on the same lattice but without dispersion forces. The perfect cell's atoms moved by up to 0.01 Å, which gained 0.01 eV, and the defect's structures were given the same moves beforehand. The valence-band top and the gap of 0.72 eV are HSE06's by our DFT code for the crystal's own cell, whose atoms were relaxed likewise, but on a k-mesh and with its symmetry kept. That hardly changed the gap.", "At each structure's end our DFT code searched for a lower electronic state, with the net spin free. The atoms were held in that search, so it can miss a state that is lower only once they have moved. At a charge of +2 it found a state 2.49 eV lower, with a net moment of 2.0 μB, which isn't counted, since a carrier is in a band or a wide orbital there, which gains too much by exchange with itself in so small a cell. At a charge of −2 it found a state 2.86 eV lower, with a net moment of 6.0 μB, which isn't counted, since a carrier is in a band or a wide orbital there, which gains too much by exchange with itself in so small a cell.", "With r²SCAN+rVV10, VASP also relaxed the states that are stable or nearly so in a larger supercell, of 100 atoms whose images lie 14.0 Å apart, and corrected them likewise. That changed their energies by −0.20 eV at +1, −0.05 eV at 0 and −0.02 eV at −1. In that cell they and the perfect crystal were last relaxed with four k-points in place of one, which by itself changed their energies by up to 0.08 eV. One k-point had distorted the perfect crystal there, by 0.06 Å (root mean square), which the four undid. The first supercell keeps such a distortion, of 0.04 Å in r²SCAN+rVV10, so its structures are less sure. HSE06 wasn't run in that cell, and its energies at those charges are given the same changes. A still larger cell might move a level by up to as much again, either way. Any other charge takes the change of the nearest one that was repeated.", "As the Fermi level rises through the gap, the defect's charge goes from 0 to −1. (0/−1) lies 0.44 eV above the valence-band top and 0.28 eV below the conduction-band bottom. No positive state was found to be stable in the gap (though the crossing (+1/0) lies only 0.08 eV inside the valence band).", "Counting from the valence-band top, the study from r²SCAN+rVV10's energies, in the same gap, has (+1/0) at 0.15 eV; (0/−1) at 0.40 eV.", "At a charge of 0, with four unpaired electrons and 92% of the atoms' spin on one Cr, it has 6 Te at 2.80 to 3.06 Å, where Ge had 6 Te at 2.81 to 3.24 Å. At a charge of −1, with five unpaired electrons and 87% of the atoms' spin on one Cr, it has 6 Te at 2.88 to 3.10 Å, where Ge had 6 Te at 2.81 to 3.24 Å.", "In HSE06 some of the charge is in a band at a charge of +4, so that state is left out.", "The defect's own relaxation in HSE06 gained 0.03 eV at +2, 0.01 eV at +1, 0.01 eV at 0, 0.02 eV at −1 and 0.10 eV at −2.", "At a charge of −1 the defect can capture a hole from the valence-band top, which frees 0.44 eV. The atoms then move, by 2.5 amu^½ Å in mass-weighted distance, and give 0.10 eV to phonons, so the emission peaks at 0.34 eV. Of that relaxation, 0.03 eV is the correction for the cell's size, mostly for the ions' polarisation beyond it. The motion and its forces are only those within the cell. They relax too little within the cell for the phonons' energy to be told from noise, but by a classical estimate the band is 0.17 eV wide at half its height at 300 K. As it came, that energy is 13 meV, for a Huang–Rhys factor of 7.7, which is only for information. The two states' parabolas cross 0.28 eV up, which is the classical barrier to capture without light. Any error in HSE06's gap passes into these energies. This isn't the light of a transition within Cr's own d or f shells, which wasn't calculated. With so little relaxation the barrier can't be told from noise either. This hybrid's light, as it's calculated here, wasn't checked against measurement.", "Where Cr has a partly filled d or f shell, its levels are less sure, since its starting structures and spins come from semilocal functionals, and a hybrid too can misplace such a shell."], "on DD-RSH-CAM": ["Our DFT code then relaxed the perfect cell and ten of the defect's structures in DD-RSH-CAM, on the same lattice but without dispersion forces. The perfect cell's atoms moved by up to 0.01 Å, which gained 0.01 eV, and the defect's structures were given the same moves beforehand. The valence-band top and the gap of 0.54 eV are DD-RSH-CAM's by our DFT code for the crystal's own cell, whose atoms were relaxed likewise, but on a k-mesh and with its symmetry kept. That narrowed the gap by 0.01 eV. DD-RSH-CAM's share of exact exchange falls from 100% at short range to 3% at long range, which is the inverse of the crystal's electronic permittivity, and is half way between at 0.4 Å.", "At each structure's end our DFT code searched for a lower electronic state, with the net spin free. The atoms were held in that search, so it can miss a state that is lower only once they have moved. For the states that count it found none more than 0.03 eV lower.", "At a charge of +1 the defect was also relaxed from the structure and spin that it has in HSE06, which gave no clearly lower state that it holds tightly.", "With r²SCAN+rVV10, VASP also relaxed the states that are stable or nearly so in a larger supercell, of 100 atoms whose images lie 14.0 Å apart, and corrected them likewise. That changed their energies by −0.20 eV at +1, −0.05 eV at 0 and −0.02 eV at −1. In that cell they and the perfect crystal were last relaxed with four k-points in place of one, which by itself changed their energies by up to 0.08 eV. One k-point had distorted the perfect crystal there, by 0.06 Å (root mean square), which the four undid. The first supercell keeps such a distortion, of 0.04 Å in r²SCAN+rVV10, so its structures are less sure. DD-RSH-CAM wasn't run in that cell, and its energies at those charges are given the same changes. A still larger cell might move a level by up to as much again, either way. Any other charge takes the change of the nearest one that was repeated.", "As the Fermi level rises through the gap, the defect's charge goes from 0 to −1. (0/−1) lies 0.45 eV above the valence-band top and 0.08 eV below the conduction-band bottom. No positive state was found to be stable in the gap.", "Counting from the valence-band top, the study from r²SCAN+rVV10's energies, in HSE06's gap of 0.7 eV, has (+1/0) at 0.15 eV; (0/−1) at 0.40 eV. That puts (+1/0) 0.57 eV and (0/−1) 0.32 eV below HSE06's conduction-band bottom.", "At a charge of 0, with four unpaired electrons and 94% of the atoms' spin on one Cr, it has 6 Te at 2.84 to 3.07 Å, where Ge had 6 Te at 2.82 to 3.22 Å. At a charge of −1, with five unpaired electrons and 88% of the atoms' spin on one Cr, it has 6 Te at 2.91 to 3.10 Å, where Ge had 6 Te at 2.82 to 3.22 Å.", "In DD-RSH-CAM some of the charge is in a band at a charge of +4, +2, +1 and −2, so those are left out.", "The defect's own relaxation in DD-RSH-CAM gained 0.02 eV at 0 and 0.03 eV at −1.", "Where Cr has a partly filled d or f shell, its levels are less sure, since its starting structures and spins come from semilocal functionals, and a hybrid too can misplace such a shell.", "The level (0/−1) lies so near the conduction-band bottom that the charge −1 may not be stable."]}, "run_times": ["HSE06 single point, with a search for lower states, in our DFT code, 2 runs (50 atoms): 16 to 17 s each on one H200.", "HSE06 relaxation, with a search for lower states, in our DFT code, 10 runs (50 atoms): 15 to 35 s each on one H200.", "HSE06 band edges of the host in our DFT code, 2 runs (2 atoms): 11 s each on 16 vCPUs (AMD EPYC).", "HSE06 relaxation of the host's own cell in our DFT code (2 atoms): 12 s on 8 vCPUs (AMD EPYC).", "DD-RSH-CAM single point, with a search for lower states, in our DFT code (50 atoms): 27 s on one H200.", "DD-RSH-CAM relaxation, with a search for lower states, in our DFT code, 11 runs (50 atoms): 11 to 61 s each on one H200.", "DD-RSH-CAM band edges of the host in our DFT code, 2 runs (2 atoms): 9 to 13 s each on 16 vCPUs (AMD EPYC).", "DD-RSH-CAM relaxation of the host's own cell in our DFT code (2 atoms): 9 s on 8 vCPUs (AMD EPYC).", "HSE06 single point of a reference in our DFT code, 2 runs (2 atoms): 22 to 29 s each on 8 vCPUs (AMD EPYC).", "r²SCAN+rVV10 single point, with a search for lower states, in our DFT code, 4 runs (50 atoms): 51 to 162 s each on 8 vCPUs (AMD EPYC, Intel Xeon).", "r²SCAN+rVV10 single point of a reference in our DFT code, 2 runs (2 atoms): 4 to 6 s each on 8 vCPUs (AMD EPYC)."]}